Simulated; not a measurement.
{"formula": "Sc6RuZn5", "space_group": "Cmmm", "property": "plasma frequency and Fermi velocity", "method": {"name": "r²SCAN", "program": "The DFT code and BoltzTraP2 26.3.1", "known_error": "In our tests on 28 metals, its plasma frequencies missed the measured ones by 13% in the median and were mostly too high, most of all in the magnets Fe and FeSn, at 1.7 and 2.6 times the measured."}, "notes": ["BoltzTraP2 interpolated the bands from 7476 irreducible k-points. The sums over the Fermi surface are at 300 K, without spin–orbit coupling. The plasma frequency is Drude's, unscreened. All electrons are taken to have one mean free path λ, which isn't calculated. Correlations that make electrons heavier are left out."], "values": {"plasma_frequency_eV": 3.45, "rms_fermi_velocity_1e5_m_per_s": 3.57, "resistivity_times_mean_free_path_1e-16_ohm_m2": 15.8, "lowest_plasma_frequency_eV": 3.27, "highest_plasma_frequency_eV": 3.67, "resistivity_times_mean_free_path_along_best_axis_1e-16_ohm_m2": 13.8, "resistivity_times_mean_free_path_along_worst_axis_1e-16_ohm_m2": 17.2}, "structure": {"cell": {"a": 4.659, "b": 13.97, "c": 6.663}, "sites": [["Sc", "4k", 0, 0, 0.2404], ["Sc", "8n", 0, 0.3375, 0.2435], ["Ru", "2b", 0.5, 0, 0], ["Zn", "2c", 0.5, 0, 0.5], ["Zn", "4i", 0, 0.167, 0], ["Zn", "4j", 0, 0.1677, 0.5]], "relaxed_in": "r²SCAN", "starting_structure": "a calculated one from the Alexandria database"}, "ground_state": {"method": "r²SCAN", "program": "dft", "energy_above_hull_meV_per_atom": 0, "magnetic_order": "none"}, "notes_on_the_results": {"notes": ["The plasma frequency is 3.67 eV along a, 3.39 along c and 3.27 along b, with a root mean square of 3.45. On their own k-mesh, these sums have 0.65 states per eV and atom at the Fermi level.", "The resistivity times λ is 13.8 × 10⁻¹⁶ Ω m² along a, 16.9 along c and 17.2 along b, with a harmonic mean of 15.8."]}, "run_times": {"this_property": ["r²SCAN single point with band energies, 15 runs (12 atoms, 192 k-points): from 11 s (bands at 70 k-points) to 56 s (bands at 1,869 k-points) on 16 vCPUs (AMD EPYC), summing to 8.0 min.", "BoltzTraP2, band interpolation and Boltzmann transport, 5 runs (12 atoms, 7 bands): from 3 s (70 irreducible k-points) to 51 s (2,800 irreducible k-points) on 4 vCPUs (AMD EPYC), summing to 70 s.", "BoltzTraP2, band interpolation and Boltzmann transport (12 atoms, 7 bands, 7,476 irreducible k-points): 4.7 min on 32 vCPUs (AMD EPYC).", "Together these used 4.7 vCPU-hours."]}}